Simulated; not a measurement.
{"series": "Exchange of Me in MMe3 with H2S, in the gas", "what_changes": "the central atom, M", "about": "These values are gathered from the members' own records, and the series may have further members that aren't given here. A pair of members is compared in the methods that have both. The methods disagree on it if two put it in opposite orders, each by more than any stated margin, and it's otherwise too close to tell if one is within that margin. Signs are counted likewise. A percentage is null where the mean size is within the margin. Agreement between methods doesn't show that they're right.", "quantities": [{"quantity": "the reaction's enthalpy at 298 K, in kJ/mol", "methods_and_checks": ["Single points, in Gaussian bases, on PBE0-D3(BJ) structures, with shared vibrational and spin–orbit terms. CCSD(T) is in a triple-zeta basis, with MP2's correction to quadruple zeta. A member may never have been made. The check that follows covers only the members that are marked as within it. On 30 measured exchange enthalpies (nearly all the mean, per ligand, of replacing all of a centre's halides, methyls or hydrides with HF or water), ωB97M-V is off by a mean of 5 kJ/mol (11%), and passes the marks that were set beforehand."], "members": [{"member": "BMe3", "ωB97M-V": -80.4, "PBE0-D3(BJ)": -85.4, "r²SCAN-D4": -87.3, "ωB97M(2)": -84.5, "CCSD(T)": -84.5}, {"member": "AlMe3", "ωB97M-V": -119.7, "PBE0-D3(BJ)": -123.6, "r²SCAN-D4": -126.0, "ωB97M(2)": -122.2, "CCSD(T)": -122.7}, {"member": "GaMe3", "ωB97M-V": -112.6, "PBE0-D3(BJ)": -117.4, "r²SCAN-D4": -120.7, "ωB97M(2)": -115.6, "CCSD(T)": -114.3}, {"member": "InMe3", "ωB97M-V": -123.8, "PBE0-D3(BJ)": -128.7, "r²SCAN-D4": -132.8, "ωB97M(2)": -126.6, "CCSD(T)": -124.9}], "agreement": {"margin": 4.0, "all methods": {"on_each_member's_sign": {"agree": 4, "disagree": 0}, "on_each_pair's_order": {"agree": 5, "disagree": 0, "too_close_to_tell": 1}}, "PBE0-D3(BJ) against ωB97M-V": {"on_each_member's_sign": {"agree": 4, "disagree": 0}, "on_each_pair's_order": {"agree": 6, "disagree": 0}, "mean_difference": -4.65, "mean_absolute_difference_as_percent_of_the_mean_size": 4.3, "mean_absolute_difference_in_changes_between_members_as_percent_of_their_mean_size": 2.5}, "r²SCAN-D4 against ωB97M-V": {"on_each_member's_sign": {"agree": 4, "disagree": 0}, "on_each_pair's_order": {"agree": 6, "disagree": 0}, "mean_difference": -7.58, "mean_absolute_difference_as_percent_of_the_mean_size": 6.9, "mean_absolute_difference_in_changes_between_members_as_percent_of_their_mean_size": 6.8}, "ωB97M(2) against ωB97M-V": {"on_each_member's_sign": {"agree": 4, "disagree": 0}, "on_each_pair's_order": {"agree": 6, "disagree": 0}, "mean_difference": -3.1, "mean_absolute_difference_as_percent_of_the_mean_size": 2.8, "mean_absolute_difference_in_changes_between_members_as_percent_of_their_mean_size": 3.6}, "CCSD(T) against ωB97M-V": {"on_each_member's_sign": {"agree": 4, "disagree": 0}, "on_each_pair's_order": {"agree": 5, "disagree": 0, "too_close_to_tell": 1}, "mean_difference": -2.48, "mean_absolute_difference_as_percent_of_the_mean_size": 2.3, "mean_absolute_difference_in_changes_between_members_as_percent_of_their_mean_size": 7.5}}}, {"quantity": "the saddle point's enthalpy over the separate reactants at 298 K, in kJ/mol", "methods_and_checks": ["Single points, in Gaussian bases, on PBE0-D3(BJ) structures, with shared vibrational and spin–orbit terms. CCSD(T) is in a triple-zeta basis, with MP2's correction to quadruple zeta. A member may never have been made. The check that follows covers only the members that are marked as within it. A check on 9 measured activation energies (of β-hydride elimination from alkyls of B, Al and Ga, and of the decay of SiH4, Si2H6 and GeH4) missed its marks, as only 5 gave a saddle in PBE0. With ωB97M-V added for such saddles, 9 of the same cases give one, and ωB97M-V is off by a mean of 10 kJ/mol (6.3%), and most on Si2H6, whose saddle lies under its products. Its changes between like molecules are 83% off, and too few are clear for a verdict. Any complex of the two reactants isn't calculated here. Where a Lewis acid meets a base such as NH3 or H2O, the barrier from their complex can be higher by 100 kJ/mol or more."], "members": [{"member": "BMe3", "ωB97M-V": 95.3, "PBE0-D3(BJ)": 70.2, "r²SCAN-D4": 71.3, "ωB97M(2)": 94.5, "CCSD(T)": 92.6}, {"member": "AlMe3", "ωB97M-V": 22.0, "PBE0-D3(BJ)": -1.0, "r²SCAN-D4": -6.5, "ωB97M(2)": 24.9, "CCSD(T)": 23.0}, {"member": "GaMe3", "ωB97M-V": 52.2, "PBE0-D3(BJ)": 30.0, "r²SCAN-D4": 23.0, "ωB97M(2)": 52.6, "CCSD(T)": 50.9}, {"member": "InMe3", "ωB97M-V": 42.9, "PBE0-D3(BJ)": 22.7, "r²SCAN-D4": 14.2, "ωB97M(2)": 43.3, "CCSD(T)": 42.7}], "agreement": {"margin": 4.0, "all methods": {"on_each_member's_sign": {"agree": 3, "disagree": 1}, "on_each_pair's_order": {"agree": 6, "disagree": 0}}, "PBE0-D3(BJ) against ωB97M-V": {"on_each_member's_sign": {"agree": 3, "disagree": 0, "too_close_to_tell": 1}, "on_each_pair's_order": {"agree": 6, "disagree": 0}, "mean_difference": -22.6, "mean_absolute_difference_as_percent_of_the_mean_size": 42.6, "mean_absolute_difference_in_changes_between_members_as_percent_of_their_mean_size": 6.8}, "r²SCAN-D4 against ωB97M-V": {"on_each_member's_sign": {"agree": 3, "disagree": 1}, "on_each_pair's_order": {"agree": 6, "disagree": 0}, "mean_difference": -27.6, "mean_absolute_difference_as_percent_of_the_mean_size": 52.0, "mean_absolute_difference_in_changes_between_members_as_percent_of_their_mean_size": 6.9}, "ωB97M(2) against ωB97M-V": {"on_each_member's_sign": {"agree": 4, "disagree": 0}, "on_each_pair's_order": {"agree": 6, "disagree": 0}, "mean_difference": 0.725, "mean_absolute_difference_as_percent_of_the_mean_size": 2.1, "mean_absolute_difference_in_changes_between_members_as_percent_of_their_mean_size": 4.8}, "CCSD(T) against ωB97M-V": {"on_each_member's_sign": {"agree": 4, "disagree": 0}, "on_each_pair's_order": {"agree": 6, "disagree": 0}, "mean_difference": -0.8, "mean_absolute_difference_as_percent_of_the_mean_size": 2.4, "mean_absolute_difference_in_changes_between_members_as_percent_of_their_mean_size": 5.3}}}]}